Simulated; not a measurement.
{"formula": "BaAg2Sn2", "space_group": "I4/mmm", "property": "dilute substitutional solute", "of": {"solute": "Nb"}, "method": {"name": "r²SCAN supercell, relaxed in a fixed cell and corrected for its strain", "program": "dft", "known_error": "In pure non-magnetic metals, plain r²SCAN missed 22 measured heats of solution by 0.13 eV on average and up to 0.5, 32 changes of volume by 0.6 Å³ and up to 3.8, with transition metals' the worst, and 18 bindings with a vacancy by 0.07 eV and up to 0.2, and all three heats at saturation were 0.3 to 0.7 eV too high; no compound was checked."}, "notes": ["One atom of Nb took the place of one of Ag or Ba or Sn in a supercell of 50 atoms that repeats every 10.8 Å, and the atoms were relaxed in the fixed cell. Each of three unlike sites was calculated.", "The values leave out spin–orbit coupling."], "caution": "Some of these results are doubtful; see the notes after them.", "values": {"replaces": "Ag", "heat_of_solution_from_its_element_eV": 1.06, "chemical_potential_of_the_replaced_atom_for_that_heat_from_its_element_eV": -0.04, "heat_of_solution_at_saturation_eV": 1.28, "change_of_volume_Å3_per_solute_atom": 3.0}, "structure": {"cell": {"a": 4.85, "c": 11.504}, "sites": [["Ba", "2a", 0, 0, 0], ["Ag", "4d", 0, 0.5, 0.25], ["Sn", "4e", 0, 0, 0.3746]], "relaxed_in": "r²SCAN", "starting_structure": "a measured one from the Crystallography Open Database"}, "ground_state": {"method": "r²SCAN", "program": "dft", "energy_above_hull_meV_per_atom": 0, "magnetic_order": "none"}, "notes_on_the_results": {"notes": ["Its heat of solution on Ag is 1.06 eV, counted from bcc Nb (space group Im-3m). That is for the growth of the host that favours the solute most, with a chemical potential, counted from the element at 0 K, of −0.04 eV for Ag, in equilibrium with solid BaSn₂ from the Materials Project. The heat would be 3.07 eV on Ba and 3.20 eV on Sn, in the growth that favours each. So those differences needn't be site preferences. The Nb prefers the site of Ag to that of Ba by 2.15 eV where the host is grown poorest in Ag, the site of Ag to that of Ba by 1.98 eV where it is poorest in Ba, and the site of Ag to that of Sn by 2.10 eV where it is poorest in Sn. At saturation the heat on Ag is 1.28 eV, with chemical potentials, counted from the elements at 0 K, of −0.19 eV for Nb and 0.00 eV for Ag, in equilibrium with solid Nb₃Sn from the Materials Project and solid Ba₂AgSn₃ (structure by analogy). That heat depends on how stable solid Ba₂AgSn₃ really is, for which only a predicted structure was used. The higher the heat at saturation, the less dissolves.", "With the Nb on Ag, relaxing moves the nearest atoms: 4 Sn by 0.04 Å inwards on average. The Nb ends 0.02 Å off the site, and as nearest neighbours has 4 Sn at 2.78 Å and 2 Ag at 3.29 to 3.32 Å. By the cell's stress and the host's bulk modulus, each atom of Nb would swell the crystal by 3.0 Å³, or 11% of a mean atom's volume. The Nb has next to no moment.", "On Ba the Nb would change the volume by −15.9 Å³, ends 1.01 Å off the site, has a moment of 1.70 μB, and has 4 Sn at 2.98 to 3.13 Å and 2 Ag at 3.14 to 3.26 Å. On Sn it would change the volume by +0.6 Å³, has a moment of 1.93 μB, and has 1 Sn at 2.80 Å and 4 Ag at 2.86 to 2.89 Å.", "No site between the atoms was calculated. Each cell was relaxed again after the Nb had been pushed 0.3 Å off its place, so that no symmetry could hold it. That lowered the cell's energy by 0.12 eV for the lone Nb on Ba, and the results above are for that form. A lower form may still have been missed. Zero-point motion and the entropy of vibrations are left out.", "The remaining notes are on the crystal's structure and ground state.", "Learned potentials relaxed some other structures of this formula and put them higher, and DFT didn't calculate them, so one may still be lower."]}, "run_times": {"this_property": ["Choice of a supercell: 2 s on 16 vCPUs (AMD EPYC).", "r²SCAN single point, 14 runs: from 26 s (5 atoms, 1,200 k-points) to 12 min (50 atoms, 120 k-points, spin-polarised) on 16 vCPUs (AMD EPYC), summing to 57 min.", "r²SCAN relaxation in a fixed cell, 12 runs (50 atoms, 12 k-points): from 40 s (5 steps) to 4.9 min (spin-polarised, 9 steps) on 16 vCPUs (AMD EPYC), summing to 22 min.", "Together these used 21 vCPU-hours.", "Its runs, timed or not, include those on the perfect crystal, but not any shared ones behind its elements' energies and its competing phases."]}}